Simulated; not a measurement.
{"formula": "LaRhIrGa2", "space_group": "P4/nmm", "property": "Mössbauer parameters", "of": {"nucleus": "193Ir"}, "method": {"name": "r²SCAN", "program": "dft", "known_error": "These runs use's own PAW data, which differ from the ground state's."}, "notes": ["Spin–orbit coupling is left out, which can move the gradients at and beside Ir. In our tests it moved some heavy elements' by next to nothing, and Bi's in Bi₂Se₃ by over half."], "structure": {"origin_choice": 2, "cell": {"a": 4.328, "c": 10.08}, "sites": [["La", "2c", 0.25, 0.25, 0.2414], ["Rh", "2a", 0.75, 0.25, 0], ["Ir", "2c", 0.25, 0.25, 0.6308], ["Ga", "2b", 0.75, 0.25, 0.5], ["Ga", "2c", 0.25, 0.25, 0.8797]], "relaxed_in": "r²SCAN", "starting_structure": "a calculated one from the Open Quantum Materials Database"}, "values": {"sites": {"Ir": {"isomer_shift_mm_per_s": 1.06, "quadrupole_splitting_mm_per_s": -2.03, "Vzz_1e21_V_per_m2": -13.2, "asymmetry": 0, "Vzz_axis": "along c (towards a neighbouring Ga)"}}}, "ground_state": {"method": "r²SCAN", "program": "dft", "energy_above_hull_meV_per_atom": 0, "magnetic_order": "none"}, "notes_on_the_results": {"notes": ["The parameters are for atoms at rest. Velocities are for the γ ray of 73 keV. The splitting has the sign of eQVzz, for the ground level's tabulated quadrupole moment Q of +751 mb (Stone, IAEA, INDC(NDS)-0833, 2021).", "By Löwdin's projections in the DFT code, Ir's d orbitals hold 8.18 electrons, and dxy + dx²−y² − (dxz + dyz)/2 − dz² is 0.00, with z along the axis of Vzz. These counts move charge from anions to cations, so they compare only between sites with like neighbours, and to about 0.03 electron. A positive imbalance makes Vzz more positive, but uneven p orbitals, which aren't counted, often outweigh it.", "The isomer shift is against Ir metal, from the density at the nucleus by a straight line that is fitted to the measured shifts of 7 sites. So few sites make the known error itself unsure, and five of them are complex ions, which we calculated in salts of our own choice."]}, "run_times": {"this_property": ["r²SCAN single point with electric field gradients (10 atoms, 2,048 k-points): 2.1 min on 4 vCPUs (Intel Xeon).", "r²SCAN single point with electric field gradients on a coarser k-mesh as a check (10 atoms, 968 k-points): 53 s on 4 vCPUs (Intel Xeon).", "r²SCAN single point (10 atoms, 486 k-points): 16 s on 4 vCPUs (AMD EPYC).", "Together these used 13 vCPU-minutes."]}}